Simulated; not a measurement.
{"series": "Permittivity and gap: perovskite SrTiO₃ with 1 La for Sr and 1 Al for Ti in 4 formula units, in the lowest arrangement found, as a (001) film clamped to the lattice of an electrode", "what_changes": "the electrode", "about": "These values are gathered from the members' own records, and the series may have further members that aren't given here. A pair of members is compared in the methods that have both. The methods disagree on it if two put it in opposite orders, each by more than any stated margin, and it's otherwise too close to tell if one is within that margin. Signs are counted likewise. A percentage is null where the mean size is within the margin. Agreement between methods doesn't show that they're right.", "quantities": [{"quantity": "1000 over the static permittivity normal to the film", "methods_and_checks": ["DFT in VASP at 0 K, in small ordered cells, from structures that the learned potential PET-MAD proposed. Each functional has its own relaxations. A ferroelectric cell's permittivity is that of one frozen domain. So a dopant or strain that makes it more polar can lower it here, and yet raise it at room temperature, by bringing the Curie point nearer. No such permittivity has a check against measurements. Of the checks against measurements that bear on such cells, r²SCAN+rVV10 passed 2 and missed 4, as the members' records say. It missed the check of changes with doping and alloying. A doped cell is one arrangement in one shape of cell, either of which can decide the sign of a change. Undoped SrTiO₃ is slightly ferroelectric here in r²SCAN+rVV10 and PBEsol, but not in the LDA, so a change that undoes this can raise its permittivity. The real crystal isn't polar even when cold, because of its ions' quantum motion, which is left out here."], "members": [{"member": "LaNiO₃", "note": "As the cell repeats, its added La and Al atoms form endless rows of sites under 4 Å apart. Its own record lists a doubt.", "r²SCAN+rVV10": 13.3, "PBEsol": 11.8, "LDA": 15.4}, {"member": "SrMoO₃", "note": "As the cell repeats, its added La and Al atoms form endless rows of sites under 4 Å apart. By formal charges, its ions' shifts give a polarisation in µC/cm² of 12.1 in r²SCAN+rVV10, 14 in PBEsol and 9.1 in the LDA. Its own record lists a doubt.", "r²SCAN+rVV10": 20.9, "PBEsol": 19.0, "LDA": 21.4}, {"member": "SrRuO₃", "note": "As the cell repeats, its added La and Al atoms form endless rows of sites under 4 Å apart. By formal charges, its ions' shifts give a polarisation in µC/cm² of 4.4 in r²SCAN+rVV10, 6 in PBEsol and 3.3 in the LDA. Its own record lists a doubt.", "r²SCAN+rVV10": 17.7, "PBEsol": 15.7, "LDA": 18.9}, {"member": "SrVO₃", "note": "As the cell repeats, its added La and Al atoms form endless rows of sites under 4 Å apart. Its own record lists a doubt.", "r²SCAN+rVV10": 14.1, "PBEsol": 12.8, "LDA": 16.5}], "agreement": {"margin": 0.4, "all methods": {"on_each_member's_sign": {"agree": 4, "disagree": 0}, "on_each_pair's_order": {"agree": 6, "disagree": 0}}, "PBEsol against r²SCAN+rVV10": {"on_each_member's_sign": {"agree": 4, "disagree": 0}, "on_each_pair's_order": {"agree": 6, "disagree": 0}, "mean_difference": -1.67, "mean_absolute_difference_as_percent_of_the_mean_size": 10.2, "mean_absolute_difference_in_changes_between_members_as_percent_of_their_mean_size": 9.5}, "LDA against r²SCAN+rVV10": {"on_each_member's_sign": {"agree": 4, "disagree": 0}, "on_each_pair's_order": {"agree": 6, "disagree": 0}, "mean_difference": 1.55, "mean_absolute_difference_as_percent_of_the_mean_size": 9.4, "mean_absolute_difference_in_changes_between_members_as_percent_of_their_mean_size": 25.0}}}, {"quantity": "1000 over the mean static permittivity", "methods_and_checks": ["DFT in VASP at 0 K, in small ordered cells, from structures that the learned potential PET-MAD proposed. Each functional has its own relaxations. A ferroelectric cell's permittivity is that of one frozen domain. So a dopant or strain that makes it more polar can lower it here, and yet raise it at room temperature, by bringing the Curie point nearer. No such permittivity has a check against measurements. Of the checks against measurements that bear on such cells, r²SCAN+rVV10 passed 2 and missed 4, as the members' records say. It missed the check of changes with doping and alloying. A doped cell is one arrangement in one shape of cell, either of which can decide the sign of a change. Undoped SrTiO₃ is slightly ferroelectric here in r²SCAN+rVV10 and PBEsol, but not in the LDA, so a change that undoes this can raise its permittivity. The real crystal isn't polar even when cold, because of its ions' quantum motion, which is left out here."], "members": [{"member": "LaNiO₃", "note": "As the cell repeats, its added La and Al atoms form endless rows of sites under 4 Å apart. Its own record lists a doubt.", "r²SCAN+rVV10": 12.9, "PBEsol": 11.0, "LDA": 15.4}, {"member": "SrMoO₃", "note": "As the cell repeats, its added La and Al atoms form endless rows of sites under 4 Å apart. By formal charges, its ions' shifts give a polarisation in µC/cm² of 12.1 in r²SCAN+rVV10, 14 in PBEsol and 9.1 in the LDA. Its own record lists a doubt.", "r²SCAN+rVV10": 10.9, "PBEsol": 11.8, "LDA": 8.7}, {"member": "SrRuO₃", "note": "As the cell repeats, its added La and Al atoms form endless rows of sites under 4 Å apart. By formal charges, its ions' shifts give a polarisation in µC/cm² of 4.4 in r²SCAN+rVV10, 6 in PBEsol and 3.3 in the LDA. Its own record lists a doubt.", "r²SCAN+rVV10": 5.4, "PBEsol": 3.6, "LDA": 7.7}, {"member": "SrVO₃", "note": "As the cell repeats, its added La and Al atoms form endless rows of sites under 4 Å apart. Its own record lists a doubt.", "r²SCAN+rVV10": 12.0, "PBEsol": 9.5, "LDA": 14.1}], "agreement": {"margin": 0.4, "all methods": {"on_each_member's_sign": {"agree": 4, "disagree": 0}, "on_each_pair's_order": {"agree": 4, "disagree": 2}}, "PBEsol against r²SCAN+rVV10": {"on_each_member's_sign": {"agree": 4, "disagree": 0}, "on_each_pair's_order": {"agree": 4, "disagree": 2}, "mean_difference": -1.33, "mean_absolute_difference_as_percent_of_the_mean_size": 17.2, "mean_absolute_difference_in_changes_between_members_as_percent_of_their_mean_size": 43.6}, "LDA against r²SCAN+rVV10": {"on_each_member's_sign": {"agree": 4, "disagree": 0}, "on_each_pair's_order": {"agree": 6, "disagree": 0}, "mean_difference": 1.17, "mean_absolute_difference_as_percent_of_the_mean_size": 22.1, "mean_absolute_difference_in_changes_between_members_as_percent_of_their_mean_size": 60.6}}}, {"quantity": "the permittivity between fields of ±1 MV/cm normal to the film", "methods_and_checks": ["DFT in VASP at 0 K, in small ordered cells, from structures that the learned potential PET-MAD proposed. Each functional has its own relaxations. Of the checks against measurements that bear on such cells, r²SCAN+rVV10 passed none and missed 1, as the members' records say. A doped cell is one arrangement in one shape of cell, either of which can decide the sign of a change."], "members": [{"member": "LaNiO₃", "note": "As the cell repeats, its added La and Al atoms form endless rows of sites under 4 Å apart. Its own record lists a doubt.", "r²SCAN+rVV10": 72.1, "PBEsol": 79.8, "LDA": 63.4}, {"member": "SrMoO₃", "note": "As the cell repeats, its added La and Al atoms form endless rows of sites under 4 Å apart. Its own record lists a doubt.", "r²SCAN+rVV10": 47.8, "PBEsol": 52.4, "LDA": 46.6}, {"member": "SrRuO₃", "note": "As the cell repeats, its added La and Al atoms form endless rows of sites under 4 Å apart. Its own record lists a doubt.", "r²SCAN+rVV10": 56.3, "PBEsol": 63.1, "LDA": 52.8}, {"member": "SrVO₃", "note": "As the cell repeats, its added La and Al atoms form endless rows of sites under 4 Å apart. Its own record lists a doubt.", "r²SCAN+rVV10": 68.5, "PBEsol": 74.7, "LDA": 59.6}], "agreement": {"margin": 1.9, "all methods": {"on_each_member's_sign": {"agree": 4, "disagree": 0}, "on_each_pair's_order": {"agree": 6, "disagree": 0}}, "PBEsol against r²SCAN+rVV10": {"on_each_member's_sign": {"agree": 4, "disagree": 0}, "on_each_pair's_order": {"agree": 6, "disagree": 0}, "mean_difference": 6.33, "mean_absolute_difference_as_percent_of_the_mean_size": 10.3, "mean_absolute_difference_in_changes_between_members_as_percent_of_their_mean_size": 11.6}, "LDA against r²SCAN+rVV10": {"on_each_member's_sign": {"agree": 4, "disagree": 0}, "on_each_pair's_order": {"agree": 6, "disagree": 0}, "mean_difference": -5.57, "mean_absolute_difference_as_percent_of_the_mean_size": 9.1, "mean_absolute_difference_in_changes_between_members_as_percent_of_their_mean_size": 33.3}}}, {"quantity": "the gap, in eV", "methods_and_checks": ["DFT in VASP at 0 K, in small ordered cells, from structures that the learned potential PET-MAD proposed. Each functional has its own relaxations, but for the hybrids and any G₀W₀, which are on the r²SCAN+rVV10 structures. Of the checks against measurements that bear on such cells, HSE06 passed 1 and missed none, as the members' records say. A doped cell is one arrangement in one shape of cell, either of which can decide the sign of a change."], "members": [{"member": "LaNiO₃", "note": "As the cell repeats, its added La and Al atoms form endless rows of sites under 4 Å apart. Its own record lists a doubt.", "r²SCAN+rVV10": 2.41, "PBEsol": 2.08, "LDA": 2.09, "HSE06": 3.56, "dielectric-dependent hybrid": 3.61}, {"member": "SrMoO₃", "note": "As the cell repeats, its added La and Al atoms form endless rows of sites under 4 Å apart. Its own record lists a doubt.", "r²SCAN+rVV10": 2.51, "PBEsol": 2.23, "LDA": 2.06, "HSE06": 3.64, "dielectric-dependent hybrid": 3.73}, {"member": "SrRuO₃", "note": "As the cell repeats, its added La and Al atoms form endless rows of sites under 4 Å apart. Its own record lists a doubt.", "r²SCAN+rVV10": 2.32, "PBEsol": 2.02, "LDA": 1.96, "HSE06": 3.45, "dielectric-dependent hybrid": 3.51}, {"member": "SrVO₃", "note": "As the cell repeats, its added La and Al atoms form endless rows of sites under 4 Å apart. Its own record lists a doubt.", "r²SCAN+rVV10": 2.39, "PBEsol": 2.06, "LDA": 2.07, "HSE06": 3.54, "dielectric-dependent hybrid": 3.6}], "agreement": {"margin": 0.02, "all methods": {"on_each_member's_sign": {"agree": 4, "disagree": 0}, "on_each_pair's_order": {"agree": 3, "disagree": 1, "too_close_to_tell": 2}}, "PBEsol against r²SCAN+rVV10": {"on_each_member's_sign": {"agree": 4, "disagree": 0}, "on_each_pair's_order": {"agree": 5, "disagree": 0, "too_close_to_tell": 1}, "mean_difference": -0.31, "mean_absolute_difference_as_percent_of_the_mean_size": 12.9, "mean_absolute_difference_in_changes_between_members_as_percent_of_their_mean_size": 30.5}, "LDA against r²SCAN+rVV10": {"on_each_member's_sign": {"agree": 4, "disagree": 0}, "on_each_pair's_order": {"agree": 3, "disagree": 1, "too_close_to_tell": 2}, "mean_difference": -0.363, "mean_absolute_difference_as_percent_of_the_mean_size": 15.1, "mean_absolute_difference_in_changes_between_members_as_percent_of_their_mean_size": 72.9}, "HSE06 against r²SCAN+rVV10": {"on_each_member's_sign": {"agree": 4, "disagree": 0}, "on_each_pair's_order": {"agree": 5, "disagree": 0, "too_close_to_tell": 1}, "mean_difference": 1.14, "mean_absolute_difference_as_percent_of_the_mean_size": 47.4, "mean_absolute_difference_in_changes_between_members_as_percent_of_their_mean_size": 13.6}, "dielectric-dependent hybrid against r²SCAN+rVV10": {"on_each_member's_sign": {"agree": 4, "disagree": 0}, "on_each_pair's_order": {"agree": 5, "disagree": 0, "too_close_to_tell": 1}, "mean_difference": 1.21, "mean_absolute_difference_as_percent_of_the_mean_size": 50.1, "mean_absolute_difference_in_changes_between_members_as_percent_of_their_mean_size": 16.9}}}]}